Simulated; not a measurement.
{"formula": "Ce2SiCl2", "space_group": "R-3m", "property": "Bader charges", "method": {"name": "r²SCAN+rVV10, with Bader's analysis of the density", "program": "our DFT code", "known_error": "In our tests on over 100 crystals, our DFT code's and VASP's mean charges of an element differed by 0.01 e in the median, and by about 0.3 e at most, in perchlorates, where our DFT code's match a calculation with all the electrons."}, "notes": ["A Bader charge is not an oxidation state: in a salt it's usually smaller, and in an alloy it also counts how the atoms share the space.", "Our own script averages the atoms' charges, and gives any maximum of the density on a bond between two like atoms of a non-metal or metalloid to those atoms.", "The remaining notes are on the crystal's structure and ground state.", "r²SCAN leaves the 4f electron of trivalent Ce at the Fermi level, which can make an insulator a metal. A partly filled 4f shell has several states in r²SCAN, and a calculation can end in one that is up to 0.1 eV per atom above the lowest.", "Beside the open 4f shell of trivalent Ce, Eu or Yb, the gap in r²SCAN+rVV10 usually opens at the 4f levels, and was 4 to 8 times too narrow in our tests on five oxides.", "r²SCAN+rVV10 can choose the wrong magnetic order, or give one to a crystal that really has none."], "values": {"mean_charges_e": {"Ce": 1.67, "Si": -1.81, "Cl": -0.77}, "mean_basin_volumes_Å3": {"Ce": 22.7, "Si": 34.6, "Cl": 33.4}}, "structure": {"cell": {"a": 4.281, "c": 27.849}, "sites": [["Ce", "6c", 0, 0, 0.3946], ["Si", "3a", 0, 0, 0], ["Cl", "6c", 0, 0, 0.2164]], "relaxed_in": "r²SCAN+rVV10", "starting_structure": "a calculated one, made by putting other elements into a structure from the Materials Project or the Crystallography Open Database and relaxing it with the learned potential PET-OMat"}, "ground_state": {"method": "r²SCAN+rVV10", "program": "our DFT code", "energy_above_hull_meV_per_atom": 19, "magnetic_order": "antiferromagnetic"}, "run_times": {"this_property": ["Our DFT code, r²SCAN+rVV10 single point with Bader charges (10 atoms, 288 k-points, spin-polarised): 3.5 min on 16 vCPUs (Intel Xeon)."]}}